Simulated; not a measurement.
{"formula": "Sc4Cu2ZnGa", "space_group": "R-3m", "property": "plasma frequency and Fermi velocity", "method": {"name": "r²SCAN", "program": "The DFT code and BoltzTraP2 26.3.1", "known_error": "In our tests on 28 metals, its plasma frequencies missed the measured ones by 13% in the median and were mostly too high, most of all in the magnets Fe and FeSn, at 1.7 and 2.6 times the measured."}, "notes": ["BoltzTraP2 interpolated the bands from 1030 irreducible k-points. The sums over the Fermi surface are at 300 K, without spin–orbit coupling. The plasma frequency is Drude's, unscreened. All electrons are taken to have one mean free path λ, which isn't calculated. Correlations that make electrons heavier are left out."], "values": {"plasma_frequency_eV": 4.06, "rms_fermi_velocity_1e5_m_per_s": 4.21, "resistivity_times_mean_free_path_1e-16_ohm_m2": 13.3, "lowest_plasma_frequency_eV": 4.06, "highest_plasma_frequency_eV": 4.08, "resistivity_times_mean_free_path_along_best_axis_1e-16_ohm_m2": 13.1, "resistivity_times_mean_free_path_along_worst_axis_1e-16_ohm_m2": 13.3}, "structure": {"cell": {"a": 4.653, "c": 22.825}, "sites": [["Sc", "6c", 0, 0, 0.1245], ["Sc", "6c", 0, 0, 0.3745], ["Cu", "6c", 0, 0, 0.2518], ["Zn", "3a", 0, 0, 0], ["Ga", "3b", 0, 0, 0.5]], "relaxed_in": "r²SCAN", "starting_structure": "a calculated one from the Alexandria database"}, "ground_state": {"method": "r²SCAN", "program": "dft", "energy_above_hull_meV_per_atom": 10, "magnetic_order": "none"}, "notes_on_the_results": {"notes": ["The plasma frequency is 4.06 eV in the ab plane and 4.08 along c, with a root mean square of 4.06. On their own k-mesh, these sums have 0.63 states per eV and atom at the Fermi level.", "The resistivity times λ is 13.3 × 10⁻¹⁶ Ω m² in the ab plane and 13.1 along c, with a harmonic mean of 13.3."]}, "run_times": {"this_property": ["r²SCAN single point with band energies, 2 runs (8 atoms, 338 k-points): 12 s (bands at 58 k-points) and 19 s (bands at 144 k-points) on 4 vCPUs (AMD EPYC).", "r²SCAN single point with band energies, 5 runs (8 atoms, 338 k-points): from 10 s (bands at 320 k-points) to 24 s (bands at 1,030 k-points) on 16 vCPUs (AMD EPYC), summing to 74 s.", "BoltzTraP2, band interpolation and Boltzmann transport, 4 runs (8 atoms, 6 bands): from 4 s (396 irreducible k-points) to 12 s (1,030 irreducible k-points) on 4 vCPUs (AMD EPYC), summing to 28 s.", "Together these used 24 vCPU-minutes."]}}